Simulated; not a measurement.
{"formula": "BaLa2ScO5", "space_group": "Immm", "property": "magnetic ordering temperature, exchange couplings and magnons", "method": {"name": "r²SCAN linear response, with a classical Monte Carlo", "program": "The DFT code and UppASD 6.0.2"}, "notes": ["These values belong to the calculated collinear order, which may well not be the real one, and another order would have others.", "The spins are turned slightly, with all the electrons free to relax, and the energy is mapped on E = −Σ J e·e over pairs of unit vectors, so a positive J favours parallel spins.", "The model leaves out anisotropy, which can hold a collinear order against a small gain.", "The Curie–Weiss temperature is much rougher than an ordering temperature, and can have the wrong sign where couplings compete.", "A coupling's neighbours are the number of such pairs that an atom of its first site has, on average.", "The remaining notes are on the crystal's structure and ground state.", "Without a U, r²SCAN can turn an insulating oxide or halide with moments into a metal.", "r²SCAN can give a metal moments that are too large, or that the real one lacks, and can choose the wrong order."], "caution": "Some of these results are doubtful; see the notes after them.", "structure": {"cell": {"a": 4.046, "b": 6.094, "c": 11.81}, "sites": [["Ba", "2a", 0, 0, 0], ["La", "4j", 0.5, 0, 0.2842], ["Sc", "2c", 0.5, 0.5, 0], ["O", "2d", 0.5, 0, 0.5], ["O", "8l", 0, 0.2325, 0.3634]], "relaxed_in": "r²SCAN", "starting_structure": "a calculated one from the Alexandria database"}, "values": {"curie_temperature_K": null, "mean_field_temperature_K": null, "curie_weiss_temperature_K": -232, "model_keeps_the_order": false, "magnon_bandwidth_meV": null, "mean_spins_with_what_they_induce_μB": {"Ba": 0.51, "La": 0.15}, "chief_couplings": [{"pair": "La–La", "distance_Å": 3.75, "neighbours": 4, "J_meV": 0.5}, {"pair": "La–La", "distance_Å": 4.05, "neighbours": 2, "J_meV": 1.0}, {"pair": "Ba–La", "distance_Å": 3.92, "neighbours": 4, "J_meV": 9.5}, {"pair": "Ba–La", "distance_Å": 3.97, "neighbours": 4, "J_meV": 1.0}, {"pair": "Ba–Ba", "distance_Å": 4.05, "neighbours": 2, "J_meV": -27.9}, {"pair": "Ba–Ba", "distance_Å": 6.09, "neighbours": 2, "J_meV": -7.8}, {"pair": "Ba–Ba", "distance_Å": 6.95, "neighbours": 8, "J_meV": -9.2}, {"pair": "Ba–Ba", "distance_Å": 7.31, "neighbours": 4, "J_meV": 5.8}, {"pair": "Ba–Ba", "distance_Å": 11.81, "neighbours": 2, "J_meV": 7.9}]}, "ground_state": {"method": "r²SCAN", "program": "dft", "energy_above_hull_meV_per_atom": 58, "magnetic_order": "ferromagnetic", "kind_of_order_is_decided_in_this_method": false}, "notes_on_the_results": {"notes": ["No d or f shell in it has a moment of over 0.25 μB, so the model takes the atoms with the largest moments for its spins. Such moments needn't act as rigid spins, so its temperatures may be far off.", "An oxide or a halide without a gap is often a false metal, whose couplings can be far from the real crystal's.", "In this calculation it is a metal.", "All of one atom's couplings add up to: Ba −60.3, La +16.6 meV. The model fades them out between 12 and 24 Å, and each sum is of the faded ones, though the chief couplings are given whole. Couplings that aren't listed change these sums markedly.", "Cooled in UppASD, the model ends in a spiral or canted state, 29 meV per spin below this order. In that state the Ba–Ba pairs at 4.05 Å that are parallel in this order have a mean cosine of −0.27, and the Ba–Ba pairs at 6.95 Å that are parallel in this order have a mean cosine of −0.53.", "In a classical Monte Carlo (UppASD) the cooled state orders at 263 K, against 434 K in mean field. Since that state isn't the collinear order that was calculated, neither of its temperatures is given as a value. Couplings from small turns may not hold so far from the calculated order, so they suggest only that turning some spins would lower it. In one direction the order has next to no stiffness, so the Monte Carlo's figure depends much on the shape of the sample that was simulated, and isn't given as a value.", "The response is on a k-mesh of 768 points, with a smearing of 0.1 eV.", "A metal's distant couplings converge slowly. In our test on 142 metals of up to 16 atoms, by the force theorem, a k-mesh 1.5 times as fine, with the couplings faded out by 36 Å, changed the mean-field temperature by a median 1%. It changed those stiffnesses and magnon speeds that we would give as values by a median 3%, and one in ten by over 14%, and it reversed the order's stability against small turns in 9 of the metals.", "The remaining notes are on the crystal's structure and ground state.", "The magnetic order is undecided, since no order with opposed spins was tried."]}, "run_times": {"this_property": ["r²SCAN single point (9 atoms, 120 k-points, spin-polarised, light settings): 11 s on 4 vCPUs (Intel Xeon).", "r²SCAN single point with exchange couplings (9 atoms, 768 k-points, spin-polarised): 15 min on 8 vCPUs (Intel Xeon).", "UppASD, classical Heisenberg Monte Carlo temperature scan with the model's ground state (3 spins and 1,756 couplings per cell, supercells of some thousands of spins): 9.8 min on 4 vCPUs (Intel Xeon).", "Together these used 2.7 vCPU-hours."]}}